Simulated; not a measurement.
{"formula": "LaCu4GeP2", "space_group": "P4/nmm", "property": "orbital make-up of the electronic states", "method": {"name": "r²SCAN, with Löwdin's projections of the states", "program": "our DFT code", "known_error": "In our tests on 61 crystals, our DFT code and VASP agreed within 0.05 eV on a centre and 1 point on a share nine times in ten, but another choice of orbitals often changes a share by 10 to 60% of itself, and typically moves a centre by 0.1 eV, or by 0.3 for an early metal's d and 0.7 for a metal's p."}, "notes": ["Our DFT code projects the states on free atoms' orbitals, made orthogonal by Löwdin's method, and our own script averages over energy, so counts and shares are approximate.", "A shell's centre is the mean energy of the middle 80% of its filled states, over all its element's atoms, and its marks are the means around their 10% and 90% points. Its count includes its share of the bonds, so a formally empty shell has one too.", "Energies are from the Fermi level, and states are counted down to −12 eV, or −17 for La 5d, Ge 4s, Ge 4p and P 3p. A shell may have gaps between its marks, so its centre is a mean and needn't be a level. Weight in a distant band can pull a mark far out, and the centre too.", "Densities of states are of both spins, and are converged to about 5%, except beside narrow peaks and in dips. Those at the Fermi level are averaged over about 0.1 eV, so beside a steep edge they take in its tail.", "The rest of the states lies in shells that aren't named, such as most elements' outer s, or in no orbital, as between the atoms. Most metals' empty p shells aren't projected on, so their neighbours' counts and shares take in part of that weight.", "The d shell of La is wide enough to take in part of the neighbours' states, so its weight in the filled states and at the Fermi level can be too high.", "The f shell of La is empty in the free atom, so its count is mixed in from other states, and its weight in the filled states and at the Fermi level depends much on the projection."], "structure": {"origin_choice": 2, "cell": {"a": 5.781, "c": 7.553}, "sites": [["La", "2c", 0.25, 0.25, 0.0118], ["Cu", "8j", 0.014, 0.014, 0.6792], ["Ge", "2c", 0.25, 0.25, 0.4794], ["P", "4f", 0.75, 0.25, 0.1544]], "relaxed_in": "r²SCAN", "starting_structure": "a calculated one, made by putting other elements into a structure from the Materials Project or the Crystallography Open Database and relaxing it with the learned potential PET-OMat"}, "values": {"filled_shells": {"La 5d": {"electrons_per_atom": 2.4, "centre_eV": -3.69, "lower_mark_eV": null, "upper_mark_eV": -0.7}, "La 4f": {"electrons_per_atom": 0.2, "centre_eV": -2.29, "lower_mark_eV": -6.1, "upper_mark_eV": -0.2}, "Cu 3d": {"electrons_per_atom": 9.7, "centre_eV": -3.52, "lower_mark_eV": -4.8, "upper_mark_eV": -2.3}, "Ge 4s": {"electrons_per_atom": 1.5, "centre_eV": -9.45, "lower_mark_eV": -10.7, "upper_mark_eV": -3.4}, "Ge 4p": {"electrons_per_atom": 3.6, "centre_eV": -3.56, "lower_mark_eV": -6.3, "upper_mark_eV": -0.7}, "P 3p": {"electrons_per_atom": 3.7, "centre_eV": -4.66, "lower_mark_eV": -7.1, "upper_mark_eV": -1.5}}, "states_at_the_fermi_level_per_eV_per_atom": 0.27, "mean_states_per_eV_per_atom_in_ranges_from_the_fermi_level": {"−1.5 to 0 eV": 0.35, "−0.3 to 0 eV": 0.27, "0 to 0.3 eV": 0.25, "0 to 1.5 eV": 0.3}, "shares_at_the_fermi_level_percent": {"Ge 4p": 27, "Cu 3d": 21, "P 3p": 16, "La 5d": 13, "La 4f": 6, "Ge 4s": 1, "the rest": 15}, "states_at_the_fermi_level_per_eV_per_atom_of_its_element": {"La 5d": 0.28, "La 4f": 0.14, "Cu 3d": 0.11, "Ge 4s": 0.032, "Ge 4p": 0.58, "P 3p": 0.18}}, "ground_state": {"method": "r²SCAN", "program": "our DFT code", "energy_above_hull_meV_per_atom": 57, "magnetic_order": "none"}, "notes_on_the_results": {"notes": ["Part of La 5d lies far down, among the s bands, which pull its lower mark down to −10.1 eV, so that isn't given as a value.", "Within 1.5 eV of the Fermi level the density of states, per eV and atom and averaged over about 0.1 eV, is highest (0.51) at −1.40 eV. Within 1.5 eV of the Fermi level it is lowest (0.20) at +0.65 eV."]}, "run_times": {"this_property": ["Our DFT code, r²SCAN single point with density of states (16 atoms, 180 k-points, 1,296-point k-mesh for the density of states): 61 s on 16 vCPUs (Intel Xeon)."]}}